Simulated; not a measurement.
{"formula": "Y2SiO5", "space_group": "P2_1/c", "property": "point defect", "of": {"defect": "Al on Si's site"}, "method": {"name": "HSE06 supercell at one k-point, with the atoms held where r²SCAN left them after a search in PBEsol, and corrected for its size", "program": "VASP 6.6.1, with our DFT code for the band gap and the permittivities, and pydefect 0.10.1 for the correction", "known_error": "Only two deep acceptors' levels were checked, which were 0.06 and 0.13 eV deeper than measured."}, "notes": ["Charges from +1 to −1 were calculated, in a supercell of 64 atoms whose images lie 9.6 Å apart. There, at one mean-value k-point, away from Γ, VASP relaxed eight defect structures with PBEsol, and then, with r²SCAN, the best at each charge that the defect held. A relaxation stops, often at its first step in the second functional, once it is predicted to gain under 4 meV more in the first or 8 meV in the second, and that gain is counted. One that runs out of steps may have up to 50 meV left. The size correction (after Kumagai and Oba) uses a static permittivity of 12.0 to 13.8 by axis.", "Each charge's spin was chosen in PBEsol, at a k-point that splits degenerate levels, so a higher one may be the true one. Only the nearest neighbours are listed, so longer bonds may be left out.", "The remaining notes are on the crystal's structure and ground state.", "The gap in r²SCAN is typically 20 to 30% too narrow, by our tests."], "caution": "Some of these results are doubtful; see the notes after them.", "structure": {"cell": {"a": 9.051, "b": 6.872, "c": 6.689, "beta": 106.13}, "sites": [["Y", "4e", 0.0268, 0.1253, 0.2325], ["Y", "4e", 0.3763, 0.1394, 0.0621], ["Si", "4e", 0.2995, 0.5884, 0.0277], ["O", "4e", 0.1153, 0.6352, 0.9922], ["O", "4e", 0.1139, 0.119, 0.94], ["O", "4e", 0.292, 0.0713, 0.3404], ["O", "4e", 0.3747, 0.0487, 0.728], ["O", "4e", 0.3961, 0.7188, 0.5216]], "relaxed_in": "r²SCAN", "starting_structure": "a calculated one from the Open Quantum Materials Database"}, "values": {"host_band_gap_eV": 6.52, "stable_charges": null, "transition_levels": [{"charges": "+1/0", "above_valence_band_eV": null, "below_conduction_band_eV": null}, {"charges": "0/-1", "above_valence_band_eV": 1.13, "below_conduction_band_eV": 5.39}]}, "ground_state": {"method": "r²SCAN", "program": "our DFT code", "energy_above_hull_meV_per_atom": 12, "magnetic_order": "none"}, "notes_on_the_results": {"notes": ["VASP then ran HSE06 on three of the defect's structures and on the perfect cell, with the atoms held. Those are the states that were stable in r²SCAN or might become so, and the hybrid hasn't tested any other charge. The valence-band top is the perfect cell's highest level, moved by r²SCAN's step from its k-point to the true top, and the gap of 6.5 eV is HSE06's by our DFT code.", "The study in r²SCAN has these doubts. At a charge of +1, but for the move of the valence-band top to HSE06's, holes are bound hardly more deeply than in the perfect crystal, if at all, and may lie on the host. So that charge isn't counted. Whether a charge more positive than 0 is stable isn't known, since that turns on an energy that this method can't give. The hybrid ran only on its structures, so a level beside a charge of +1 isn't settled here either.", "As the Fermi level rises through the gap, the defect's charge seems to go from +1 to 0, then −1. (+1/0) isn't settled, and came out 0.74 eV above the valence-band top and 5.78 eV below the conduction-band bottom. (0/−1) lies 1.13 eV above the valence-band top and 5.39 eV below the conduction-band bottom.", "Counting from the valence-band top, the study from r²SCAN's energies, in the same gap, has (+1/0) at 0.89 eV; (0/−1) at 1.26 eV. Not all of that study's levels are settled.", "At a charge of −1, it has 4 O at 1.70 to 1.77 Å, where Si had 4 O at 1.59 to 1.65 Å. At a charge of 0, with one unpaired electron and 64% of the atoms' spin on one O, it has 4 O at 1.72 to 1.78 Å, where Si had 4 O at 1.59 to 1.65 Å. At a charge of +1, with two unpaired electrons and 88% of the atoms' spin on four O, it has 4 O at 1.72 to 1.76 Å, where Si had 4 O at 1.59 to 1.65 Å.", "HSE06 often makes so wide a gap too narrow, by a few tenths of an eV or, in the widest, by over 2 eV, so levels may lie further from one edge or both than is given, and one just inside the true gap may be missed.", "The remaining notes are on the crystal's structure and ground state.", "The crystal lies 12 meV per atom above another structure of this formula, a measured one (COD 1542007) in space group C2/c."]}, "run_times": {"this_property": ["Our DFT code, r²SCAN single point (32 atoms, 24 k-points): 12 s on 4 vCPUs (AMD EPYC).", "Our DFT code, HSE06 single point with band energies (32 atoms, 18 k-points, bands at 2 k-points): 91 s on 16 vCPUs (AMD EPYC).", "Our DFT code, r²SCAN single point with band energies (32 atoms, 54 k-points, bands at 4 k-points): 13 s on 16 vCPUs (AMD EPYC).", "Our DFT code, r²SCAN DFPT Γ-point phonons, permittivity and Born charges with their ground state (32 atoms, 24 k-points, further k-points of its own for the field's response): 72 s on 16 vCPUs (AMD EPYC).", "pydefect, finite-size charge corrections, 9 runs: 2 to 3 s each on 4 vCPUs (AMD EPYC), summing to 25 s.", "Its runs, timed or not, include those on the perfect crystal, and the semilocal search for the defect's structures."]}}